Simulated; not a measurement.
{"formula": "C17H14CoN2O4", "space_group": "P-1", "property": "Bader charges", "method": {"name": "r²SCAN+rVV10, with Bader's analysis of the density", "program": "our DFT code", "known_error": "In our tests on over 100 crystals, our DFT code's and VASP's mean charges of an element differed by 0.01 e in the median, and by about 0.3 e at most, in perchlorates, where our DFT code's match a calculation with all the electrons."}, "notes": ["Sites are numbered by element in the order of the structure's list, and are given only where an element's atoms differ by 0.05 e or more.", "A Bader charge is not an oxidation state: in a salt it's usually smaller, and in an alloy it also counts how the atoms share the space.", "Our own script averages the atoms' charges, and gives any maximum of the density on a bond between two like atoms of a non-metal or metalloid to those atoms.", "The remaining notes are on the crystal's structure and ground state.", "Without a U, the gap in r²SCAN+rVV10 of a compound with moments on an open d shell can be several times too narrow.", "r²SCAN+rVV10 can choose the wrong magnetic order, or give one to a crystal that really has none."], "caution": "The crystal's structure or ground state is in some doubt; see the notes after the results.", "values": {"mean_charges_e": {"N": -1.33, "H": 0.07, "Co": 1.35, "C": 0.31, "O": -1.26}, "charges_of_unlike_sites_e": {"H1": 0.05, "H2": 0.04, "H3": 0.04, "H4": 0.02, "H5": 0.06, "H6": 0.11, "H7": 0.11, "H8": 0.05, "H9": 0.11, "H10": 0.1, "H11": 0.1, "H12": 0.11, "H13": 0.07, "H14": 0.07, "C1": 1.69, "C2": -0.02, "C3": 0.59, "C4": -0.02, "C5": -0.02, "C6": -0.04, "C7": 0.57, "C8": 0.5, "C9": 0.0, "C10": -0.03, "C11": 0.5, "C12": -0.02, "C13": -0.01, "C14": -0.03, "C15": -0.03, "C16": -0.04, "C17": 1.7}, "mean_basin_volumes_Å3": {"N": 13.0, "H": 6.1, "Co": 10.3, "C": 9.1, "O": 16.3}}, "structure": {"cell": {"a": 6.745, "b": 9.352, "c": 10.883, "alpha": 87.63, "beta": 89.48, "gamma": 88.82}, "sites": [["N", "2i", 0.231, 0.1687, 0.4032], ["N", "2i", 0.2451, 0.0718, 0.178], ["H", "2i", 0.1185, 0.224, 0.9883], ["H", "2i", 0.105, 0.4042, 0.603], ["H", "2i", 0.1442, 0.4314, 0.4418], ["H", "2i", 0.1474, 0.0854, 0.8827], ["H", "2i", 0.2249, 0.1807, 0.7095], ["H", "2i", 0.2586, 0.9147, 0.6941], ["H", "2i", 0.2824, 0.4815, 0.9437], ["H", "2i", 0.293, 0.407, 0.7974], ["H", "2i", 0.2687, 0.8492, 0.9441], ["H", "2i", 0.2968, 0.7059, 0.5566], ["H", "2i", 0.2998, 0.6677, 0.1154], ["H", "2i", 0.3088, 0.6151, 0.3452], ["H", "2i", 0.3475, 0.4257, 0.5431], ["H", "2i", 0.3559, 0.181, 0.931], ["Co", "2i", 0.2171, 0.2813, 0.2354], ["C", "2i", 0.0975, 0.587, 0.8094], ["C", "2i", 0.2026, 0.38, 0.5258], ["C", "2i", 0.2226, 0.2223, 0.5146], ["C", "2i", 0.2144, 0.1359, 0.9602], ["C", "2i", 0.2334, 0.1319, 0.6211], ["C", "2i", 0.2528, 0.9862, 0.6129], ["C", "2i", 0.2444, 0.0275, 0.0631], ["C", "2i", 0.2507, 0.0249, 0.3935], ["C", "2i", 0.262, 0.9278, 0.4957], ["C", "2i", 0.2873, 0.5077, 0.8448], ["C", "2i", 0.2591, 0.973, 0.2722], ["C", "2i", 0.268, 0.8816, 0.0386], ["C", "2i", 0.2781, 0.8245, 0.2555], ["C", "2i", 0.285, 0.7805, 0.1335], ["C", "2i", 0.2829, 0.7783, 0.4765], ["C", "2i", 0.2907, 0.7285, 0.3605], ["C", "2i", 0.4691, 0.5931, 0.8125], ["O", "2i", 0.0597, 0.482, 0.2033], ["O", "2i", 0.0953, 0.7222, 0.7949], ["O", "2i", 0.4398, 0.3432, 0.1053], ["O", "2i", 0.469, 0.3998, 0.2973]], "relaxed_in": "r²SCAN+rVV10", "starting_structure": "a measured one from the Crystallography Open Database"}, "ground_state": {"method": "r²SCAN+rVV10", "program": "our DFT code", "energy_above_hull_meV_per_atom": 151, "magnetic_order": "ferromagnetic", "kind_of_order_is_decided_in_this_method": false}, "notes_on_the_results": {"notes": ["The remaining notes are on the crystal's structure and ground state.", "Its volume ends 6% smaller than in the measured structure from which it began. The calculation leaves out thermal and zero-point expansion.", "The magnetic order is undecided, since the lowest states are too close to rank with confidence."]}, "run_times": {"this_property": ["Our DFT code, r²SCAN+rVV10 single point with Bader charges (76 atoms, 60 k-points, spin-polarised): 3.1 min on 16 vCPUs (AMD EPYC)."]}}